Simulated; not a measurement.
{"formula": "GaSiAsS", "space_group": "P3m1", "property": "effective masses", "method": {"name": "r²SCAN+rVV10 without spin–orbit coupling or phonons, as the bare bands' conductivity masses, averaged over each edge's carriers at 300 K", "program": "The DFT code and BoltzTraP2 26.3.1", "known_error": "In our tests against HSE06 with spin–orbit coupling, r²SCAN's mean masses were 8% off for the electrons of 12 semiconductors and 13% off for the holes of nine, which were mostly too light."}, "notes": ["A carrier's mass is the harmonic mean over directions.", "The distance to the next band is the least at one k-point, among the states within 0.1 eV of the edge.", "The remaining notes are on the crystal's structure and ground state.", "The gap in r²SCAN+rVV10 is typically 20 to 30% too narrow, by our tests."], "structure": {"cell": {"a": 3.645, "c": 7.796}, "sites": [["Ga", "1a", 0, 0, 0], ["Si", "1a", 0, 0, 0.306], ["As", "1b", "1/3", "2/3", 0.4453], ["S", "1c", "2/3", "1/3", 0.8679]], "relaxed_in": "r²SCAN+rVV10", "starting_structure": "a calculated one from the Alexandria database"}, "values": {"electron_mass_mₑ": 0.48, "electron_masses_by_direction_mₑ": {"in the ab plane": 0.62, "along c": 0.33}, "electron_density_of_states_mass_mₑ": 1.4, "effective_density_of_conduction_states_at_300_K_per_cm3": 4.1e+19, "conduction_bottom_at": "L", "distance_to_the_next_conduction_band_eV": 0.4, "hole_mass_mₑ": 0.43, "hole_masses_by_direction_mₑ": {"in the ab plane": 1.9, "along c": 0.17}, "hole_density_of_states_mass_mₑ": 0.89, "effective_density_of_valence_states_at_300_K_per_cm3": 2.1e+19, "valence_top_at": "A", "distance_to_the_next_valence_band_eV": 0.73}, "ground_state": {"method": "r²SCAN+rVV10", "program": "dft", "energy_above_hull_meV_per_atom": 82, "magnetic_order": "none"}, "run_times": {"this_property": ["r²SCAN+rVV10 single point with band energies, 6 runs (4 atoms, 144 k-points): from 7 s (bands at 69 k-points) to 16 s (bands at 320 k-points) on 4 vCPUs (AMD EPYC), summing to 67 s.", "BoltzTraP2, band interpolation and Boltzmann transport (4 atoms, 2 bands, 702 irreducible k-points): 35 s on 4 vCPUs (Intel Xeon).", "Together these used 6.8 vCPU-minutes."]}}